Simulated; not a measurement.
{"formula": "Pu2O2S", "space_group": "P-3m1", "property": "infrared spectrum", "method": {"name": "r²SCAN+U (U = 1 eV on Pu), from the harmonic vibrations at Γ and the Born charges, with those charges from Berry phases, and with the electronic permittivity in PBEsol+U (U = 4 eV on Pu)", "program": "dft", "known_error": "In our tests of r²SCAN on 200 measured infrared and Raman lines of 41 crystals, half of the frequencies were within 1.6% and nine in ten within 7%, soft ones worst, but no intensity was compared with a measurement; none of those tests was on a magnet or was in r²SCAN+U."}, "notes": ["By symmetry, the optical modes are 2A1g + 2Eg, seen in Raman spectra alone; and 2A2u + 2Eu, seen in infrared spectra alone.", "Only a few kinds of bond are examined in naming a mode's motion, so it may also stretch others.", "The magnetic order has less symmetry than the atoms, and the modes are averaged over its domains, so any splitting that it causes is left out.", "The lines are at their harmonic, transverse frequencies. Stability away from Γ wasn't calculated. Intensities are areas, averaged over directions and for a mole of the formula as it's written. A relative one has the largest as 100, and is null where symmetry forbids the line. Brackets give the direction of the field that is absorbed. Only the main shares of the kinetic energy are given.", "The remaining notes are on the crystal's structure and ground state.", "A partly filled 5f shell has several states in r²SCAN, and a calculation can end in one that is up to 0.1 eV per atom above the lowest, with another gap and another ranking of the magnetic orders.", "r²SCAN puts the filled 5f levels of plutonium too high and the empty ones too low, so the real gap may be much wider than r²SCAN's, as it was by 1.5 to 2 eV in our tests of three dioxides.", "The ground state's two gaps alone don't show whether spin–orbit coupling has inverted the bands.", "With spin–orbit coupling a gap in r²SCAN is usually too narrow, unless the bands are inverted, so it needn't be nearer the real one than the gap without.", "r²SCAN can choose the wrong magnetic order, or give one to a crystal that really has none."], "caution": "Some of these results are doubtful; see the notes after them.", "values": {"infrared_active_lines": 4, "strongest_line_cm-1": 309, "its_intensity_km_per_mol": 1837, "total_intensity_km_per_mol": 4481, "highest_polar_longitudinal_frequency_cm-1": 512, "lines": [{"frequency_cm-1": 80, "symmetry": "Eg", "relative_intensity": null, "raman_active": true, "kinetic_energy": "Pu 99%"}, {"frequency_cm-1": 147, "symmetry": "A1g", "relative_intensity": null, "raman_active": true, "kinetic_energy": "Pu 100%"}, {"frequency_cm-1": 181, "symmetry": "Eu (⊥ c)", "relative_intensity": 58, "raman_active": false, "kinetic_energy": "S 88%"}, {"frequency_cm-1": 198, "symmetry": "A2u (∥ c)", "relative_intensity": 49, "raman_active": false, "kinetic_energy": "S 76%"}, {"frequency_cm-1": 309, "symmetry": "Eu (⊥ c)", "relative_intensity": 100, "raman_active": false, "kinetic_energy": "O 90%", "motion": "stretches Pu–O"}, {"frequency_cm-1": 367, "symmetry": "Eg", "relative_intensity": null, "raman_active": true, "kinetic_energy": "O 99%", "motion": "stretches Pu–O"}, {"frequency_cm-1": 406, "symmetry": "A1g", "relative_intensity": null, "raman_active": true, "kinetic_energy": "O 100%", "motion": "stretches Pu–O"}, {"frequency_cm-1": 414, "symmetry": "A2u (∥ c)", "relative_intensity": 36, "raman_active": false, "kinetic_energy": "O 81%, S 18%", "motion": "stretches Pu–O"}]}, "structure": {"cell": {"a": 3.917, "c": 6.78}, "sites": [["Pu", "2d", "1/3", "2/3", 0.2791], ["O", "2d", "1/3", "2/3", 0.6251], ["S", "1a", 0, 0, 0]], "relaxed_in": "r²SCAN", "starting_structure": "a measured one from the Crystallography Open Database"}, "ground_state": {"method": "r²SCAN", "program": "dft", "energy_above_hull_meV_per_atom": 0, "magnetic_order": "antiferromagnetic"}, "notes_on_the_results": {"notes": ["In r²SCAN the gap is under 0.3 eV, so the crystal was relaxed again in r²SCAN+U, with a U of 1 eV on Pu. These results are for that crystal, and the structure that is given is the one from which it began. The new cell is 1.6% larger, and its gap on the k-mesh is 1.12 eV. HSE06 gave no electronic permittivity. The hybrid's run starts from a semilocal one with whole bands filled, and that did not reach self-consistency, as can happen where it has no gap. So PBEsol stood in for HSE06, with a U of 4 eV on Pu. In our tests PBEsol+U's value was 8 to 34% above HSE06's in seven magnets, and 81% in one with a narrow gap, so it doesn't compare well with another crystal's in HSE06.", "The Born charges, as means over directions and each element's atoms, are 4.36 for Pu, −3.04 for O and −2.64 for S.", "Spin–orbit coupling may invert the bands, and these values, which leave it out, could then be far off.", "The remaining notes are on the crystal's structure and ground state.", "The ground state's moments on plutonium are the spins alone, without the orbital moments that spin–orbit coupling brings. The real moments on plutonium, and their order, may be quite different, or they may vanish.", "In its magnetic order, a distortion strains the crystal by up to 0.2% and shifts atoms by up to 0.05 Å, which is averaged out in the structure that is given."]}, "run_times": {"this_property": ["r²SCAN+U single point, with its SCF unconverged (20 atoms, 36 k-points, spin-polarised): 87 s on 16 vCPUs (AMD EPYC).", "r²SCAN+U single point, 5 runs (20 atoms, spin-polarised): from 18 s (3×3×3 k-mesh, light settings) to 5.4 min (36 k-points) on 16 vCPUs (AMD EPYC), summing to 9.1 min.", "r²SCAN+U search for the lowest filling of the orbitals, 2 runs (20 atoms, 8 k-points, spin-polarised, light settings): 44 s to 7.0 min each on 4 vCPUs (AMD EPYC).", "r²SCAN+U relaxation (20 atoms, 36 k-points, spin-polarised, 7 steps): 4.4 min on 16 vCPUs (AMD EPYC).", "r²SCAN+U single point with band energies, 2 runs (20 atoms, 120 k-points, spin-polarised): 1.9 min (bands at 29 k-points) and 1.9 min (bands at 124 k-points) on 16 vCPUs (AMD EPYC).", "r²SCAN+U finite-difference Γ-point phonons with their ground state (20 atoms, 64 k-points, spin-polarised): 2.9 h on 16 vCPUs (AMD EPYC).", "r²SCAN+U single point with Berry-phase polarisation, 31 runs (20 atoms, 150 k-points, spin-polarised): 3.9 to 13 min each on 16 vCPUs (AMD EPYC), summing to 5.2 h.", "HSE06 single point (20 atoms, 36 k-points, spin-polarised): 72 min on 16 vCPUs (AMD EPYC).", "HSE06 DFPT permittivity and Born charges with their ground state, with its SCF unconverged, 2 runs (20 atoms, 36 k-points, spin-polarised): 2.3 to 4.2 min each on 32 vCPUs (AMD EPYC).", "PBEsol+U single point, 3 runs (20 atoms, spin-polarised): from 35 s to 3.1 min (both of those: 36 k-points) on 16 vCPUs (AMD EPYC), summing to 4.7 min.", "PBEsol+U single point, 2 runs (20 atoms, 3×3×3 k-mesh, spin-polarised, light settings): 31 to 33 s each on 4 vCPUs (AMD EPYC).", "PBEsol+U search for the lowest filling of the orbitals, 2 runs (20 atoms, 8 k-points, spin-polarised, light settings): 22 s to 5.8 min each on 4 vCPUs (AMD EPYC).", "PBEsol+U single point with band energies, 2 runs (20 atoms, 120 k-points, spin-polarised): 1.7 min (bands at 124 k-points) and 1.9 min (bands at 7 k-points) on 16 vCPUs.", "PBEsol+U DFPT permittivity and Born charges with their ground state (20 atoms, 48 k-points, 432-point k-mesh for the field's response in a reduced basis, spin-polarised): 11 min on 32 vCPUs (Intel Xeon).", "Together these used 165 vCPU-hours."]}}